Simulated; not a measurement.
{"material": "amorphous In₅₉Al₃₃Si₈ oxide", "nominal_atomic_percent": {"Al": 12.99, "In": 23.23, "O": 60.63, "Si": 3.15}, "how_its_cells_were_made": "The learned potential PET-MAD-S 1.6 cooled 6 melts of about 99 atoms (starting temperature 3400 to 3600 K) at 74 to 80 K/ps, with its pressure corrected to DFT's, to 45% of their starting temperature, and then to 300 K in a few ps. VASP, in r²SCAN+rVV10 without spin, then relaxed each glass's atoms and volume at 0 K. Springs kept the hot anions from pairing. So fast a quench leaves more disorder than a real glass has, and the composition may really crystallise or unmix.", "cell": "Number 3 of 6. One cell's values scatter about the glass's.", "atoms_in_the_cell": {"Al": 13, "In": 23, "O": 60, "Si": 3}, "structure": {"method": "A learned potential's quench, last relaxed in r²SCAN+rVV10 by our DFT code.", "cubic_cell_side_angstrom": 10.774, "positions_angstrom": {"Al": [[9.35, 4.56, 1.66], [1.31, 2.99, 5.23], [1.37, 3.92, 8.48], [10.34, 0.01, 1.42], [3.8, 7.24, 2.82], [7.54, 0.43, 2.56], [7.87, 8.47, 8.03], [10.05, 1.09, 4.21], [6.27, 2.39, 9.25], [2.93, 5.22, 6.84], [5.14, 5.69, 5.14], [5.29, 9.53, 1.9], [1.66, 1.18, 10.17]], "In": [[1.21, 5.98, 3.37], [9.42, 5.74, 9.35], [7.47, 10.2, 10.26], [4.14, 4.58, 10.27], [9.9, 10.11, 6.79], [6.95, 2.84, 3.93], [6.62, 0.15, 6.6], [1.61, 2.72, 2.33], [9.62, 2.27, 10.08], [9.03, 2.94, 6.78], [0.44, 8.99, 9.29], [9.26, 7.67, 1.64], [4.51, 1.44, 1.21], [3.82, 0.51, 4.58], [6.14, 5.9, 7.88], [6.84, 8.35, 4.61], [3.75, 8.3, 6.02], [8.43, 5.53, 4.74], [4.37, 8.78, 9.61], [1.01, 9.16, 3.77], [6.48, 6.59, 0.61], [1.4, 6.45, 0.06], [4.67, 2.68, 6.85]], "O": [[6.4, 1.7, 2.21], [4.08, 10.6, 2.59], [4.88, 7.85, 1.61], [9.15, 3.74, 8.65], [0.66, 5.39, 9.08], [3.14, 1.12, 6.75], [5.15, 6.57, 9.71], [10.28, 3.26, 0.96], [2.58, 9.59, 4.97], [8.31, 5.42, 0.43], [3.12, 4.4, 8.46], [10.35, 7.46, 10.44], [8.1, 7.17, 3.41], [2.24, 1.85, 4.29], [7.58, 3.8, 5.69], [1.03, 10.46, 7.81], [8.51, 4.18, 3.13], [1.56, 3.89, 6.7], [5.39, 10.21, 0.25], [0.87, 2.43, 9.21], [4.35, 6.47, 6.87], [4.73, 7.3, 4.33], [5.67, 1.28, 8.03], [7.96, 9.05, 6.34], [2.42, 1.62, 0.85], [3.42, 5.54, 3.09], [6.69, 6.36, 5.78], [8.61, 0.12, 1.2], [10.42, 10.29, 4.84], [8.32, 1.12, 3.96], [1.86, 6.52, 6.26], [0.11, 1.11, 2.66], [2.14, 7.72, 2.65], [10.49, 2.27, 5.44], [2.96, 0.4, 9.35], [4.06, 4.34, 5.75], [10.52, 5.93, 1.88], [5.71, 4.65, 3.76], [0.19, 0.23, 10.56], [3.5, 9.36, 7.76], [8.53, 0.94, 7.0], [5.57, 1.65, 5.21], [0.98, 4.05, 3.82], [0.15, 7.37, 4.6], [7.62, 8.28, 0.51], [7.93, 6.77, 8.4], [2.32, 8.19, 10.04], [9.08, 9.52, 8.84], [5.0, 2.68, 10.4], [10.61, 9.19, 2.05], [6.36, 9.16, 8.65], [2.43, 4.83, 0.66], [9.96, 5.61, 6.2], [5.98, 3.9, 8.29], [5.38, 9.64, 5.52], [7.69, 1.55, 9.87], [10.66, 8.03, 7.25], [6.72, 9.69, 2.91], [3.9, 3.05, 2.49], [5.32, 4.99, 1.26]], "Si": [[2.66, 10.77, 7.81], [4.56, 4.48, 2.61], [0.24, 6.86, 6.17]]}}, "density": {"method": "The volume that VASP's r²SCAN+rVV10 gave after the learned potential's quench.", "known_error": "It was 4% from the measured density (root mean square) in 45 oxide glasses and dense films.", "g_per_cm3": 5.36}, "thermal_conductivity": {"method": "Calculated by the harmonic theory of Allen and Feldman, in r²SCAN+rVV10 without spin, by our plane-wave PAW DFT code. That relaxed the cell's atoms again at its volume, to 0.003 eV/Å, and found its force constants by perturbation theory, at 500 eV and Γ. They were interpolated to 4×4×4 wavevectors, with the long-ranged forces of the Born charges. A mode's diffusivity sums its couplings to the others by the heat flux, and we gave that sum's delta function a Gaussian's standard deviation of 1.2 meV, which is four spacings of the lower half of the modes. The modes have Bose–Einstein statistics, and the structure is frozen at every temperature. Anharmonicity, the long free paths of sound waves, any electrons' heat and a film's interfaces are left out.", "known_error": "It usually reads low, and it failed its check on films. For about 55 bulk oxide glasses at room temperature, it gave a median 0.8 of the measured value, and 0.65 to 1.1 for eight in ten. About a quarter of those were measured as diffusivities, which we multiplied by our own heat capacities. For 19 oxide and nitride films the median was 0.8 too, but that range was 0.5 to 1.6, and it predicted the changes between one laboratory's films no better than assuming none. In–Zn and In–Ga–Zn oxides read 0.45 to 0.75, and no oxide of Hf or Zr could be checked. Other temperatures are nearly unchecked, and the cold values can be much lower still, as Si₃N₄'s was at 100 K.", "at_300_k_w_per_m_k": 0.738, "along_x_y_and_z_at_300_k_w_per_m_k": [0.744, 0.745, 0.726], "by_temperature_w_per_m_k": {"100 K": 0.408, "150 K": 0.542, "200 K": 0.632, "250 K": 0.694, "300 K": 0.738, "400 K": 0.794, "500 K": 0.825, "600 K": 0.844}}, "dielectric_response": {"method": "Perturbation theory in r²SCAN+rVV10 by our DFT code, on a shifted 2×2×2 mesh, with the ions' part from the harmonic modes at Γ. One soft mode can dominate that part in a cell.", "known_error": "These weren't themselves checked against measurements. In 356 oxide cells both constants were a median 2% above those of a method in VASP, whose static constant erred by about 25% against measured oxides. That one was 1.6 to 1.8 times too high for five of nine films with much La or Zr, and only 0.4 to 0.6 of the four highest measured constants, those of Nb₂O₅, SrTa₂O₆, LaLuO₃ and a bismuth borate.", "electronic_dielectric_constant": 3.64, "static_dielectric_constant": 12.2, "mean_born_charges_e": {"Al": 2.68, "In": 3.23, "O": -1.99, "Si": 3.28}}, "run_times": ["r²SCAN+rVV10 relaxation, perturbation theory with a field and Allen–Feldman sums in our DFT code (99 atoms): 581 s on 16 vCPUs (AMD EPYC)."]}